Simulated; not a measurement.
{"step": "cyclo[C(CHCH)CHCHCHCHCH]* + O* → cyclo[C(CHC)CHCHCHCHCH]* + OH*", "face": "Ru(0001)", "about": "Part of a network of reactions for the thermal atomic layer deposition of Ru on itself. The slab was cut from the crystal at rev-vdW-DF2's lattice (a = 2.711, c = 4.276 Å), and is 6.4 Å thick, with its lowest 50% of atoms held. In rev-vdW-DF2's tests of this slab with Cl, CO and an adatom, a finer k-mesh than the energies' moved an energy of adsorption by up to 0.01 eV (0.5%), a wider cell (where the site was the same) by 0.01 eV (0.6%), and more held layers by 0.07 eV (3.3%), where the percentages are of those energies' mean size.", "method": "Plane-wave PAW DFT in our DFT code. rev-vdW-DF2 made the structures and vibrations, from starts that learned potentials proposed, and r²SCAN+rVV10, optB88-vdW and RPBE are single points on those structures. optB88-vdW is close kin to rev-vdW-DF2, so their agreement shows little, and RPBE has no dispersion, so it binds large fragments too weakly. A star marks what is adsorbed. Each fragment is alone in its cell on a clean face, where a film that grows is crowded and rough. Energies are electronic, with no zero-point energy unless they say so. The slab is Ru64, with its lowest 32 atoms held, in a cell of 1.02 nm² by 22.5 Å, with a dipole correction. Its k-mesh is 2×2 shifted for structures and 3×3 shifted for energies, which are extrapolated from a Gaussian smearing of 0.2 eV. Each energy had a search for lower electronic states. rev-vdW-DF2's also tested for a magnet, and the other methods have spin only where it found one. Wavenumbers are with the slab held still, so by the reduced mass the stretch of a bond to one of its atoms is too low, by up to about half where that atom is much the lighter. Reactants and products are each at their lowest found, and apart, from runs that aren't among those timed here. Atoms count as bonded within 1.22 times the sum of their covalent radii plus 0.1 Å, and hollows of different stacking aren't told apart.", "search": "The learned potential PET-MAD began 18 scans and 40 guesses with the bonds half made, and refined the lowest, which it also tried at 24 other places. Another learned potential climbed from 32 copies of the lowest tops. DFT tried 2 of the lowest paths, and a lower one may exist. Moves between sites and conformers are taken to be faster than the step. One calculator jumped between all these structures, which is the likely cause of any warning on its trajectory's energy.", "known_errors": ["Against 15 barriers of small molecules on Ru, Rh, Ir and NiAl, derived from measurements (three are those of functionals that match molecular beams, one of them RPBE), the mean absolute error was 0.41 eV (46% of the mean size) in rev-vdW-DF2, 0.50 (55%) in r²SCAN+rVV10, 0.35 (39%) in optB88-vdW and 0.16 (18%) in RPBE. On average rev-vdW-DF2 put the 7 from the gas 0.56 eV (77%) too low, the 5 splittings on the surface 0.29 eV (31%) too low and the 3 recombinations 0.28 eV (22%) too high. In rev-vdW-DF2, 29 differences between them of over 0.2 eV (0.87 on average) were 58% off, and 86% had the right sign. So rev-vdW-DF2 missed our pass mark (0.2 eV and 25%, with differences under 50% off and 85% right in sign). RPBE met it. Trends between faces are barely tested. No measured case had a halogen, a precursor or a large ligand, or was on Mo or a silicide.", "A random 162 steps were searched again on PET-MAD alone, about three times as hard and from another seed. In rev-vdW-DF2 its top was over 0.1 eV lower (about 14% of a typical barrier) in 24, and that much higher in 11. Only 10 of the lower ones were converged saddles that lead to the products, and those were at most 0.5 eV lower.", "As a test of the program alone, VASP made r²SCAN+rVV10 single points on the same structures for 1099 steps of smaller fragments without spin. Its barriers differed from our DFT code's by a mean 0.004 eV (0.6% of their mean size), and by at most 0.03."], "outcome": "The top is a saddle that was converged on DFT's forces, with a negative curvature along its mode. DFT relaxations from its two sides gave the structures before and after it. Those could stop at 0.05 eV/Å, so either may be a shelf and no true minimum.", "top_above_the_reactants_eV": {"rev-vdW-DF2": 1.45, "r²SCAN+rVV10": 1.57, "optB88-vdW": 1.5, "RPBE": 1.48, "range": "0.12 eV, 8% of their mean size (0.12 eV without RPBE)"}, "reaction_energy_eV": {"rev-vdW-DF2": 0.47, "r²SCAN+rVV10": 0.5, "optB88-vdW": 0.48, "RPBE": 0.44, "range": "0.06 eV, 13% of their mean size (0.03 eV without RPBE)", "signs": "agree"}, "rates": {"about": "By transition-state theory, at kT/h over the highest in free energy of the top and the two sides, with no tunnelling, diffusion or count of equivalent paths. Where two fragments meet, a constant is per site, and is to be multiplied by both coverages. The adsorbate's atoms vibrate harmonically on a rigid slab, with imaginary modes and those under 50 cm⁻¹ raised to that, which understates the entropy of what is loosely bound.", "°C": [200, 300, 400], "forward": {"rev-vdW-DF2_zero_point_change_to_the_top_eV": -0.13, "rev-vdW-DF2_prefactor_over_the_top_at_300_°C_per_s": "1.1e+13", "log10_rate_constant_per_s": {"rev-vdW-DF2": [-1.1, 1.4, 3.2], "r²SCAN+rVV10": [-2.3, 0.4, 2.3], "optB88-vdW": [-1.6, 1.1, 2.9], "RPBE": [-1.4, 1.2, 3.0], "range": [1.2, 1.0, 0.9], "range_without_RPBE": [1.2, 1.0, 0.9]}}, "backward": {"rev-vdW-DF2_zero_point_change_to_the_top_eV": -0.13, "rev-vdW-DF2_prefactor_over_the_top_at_300_°C_per_s": "4.2e+12", "log10_rate_constant_per_s": {"rev-vdW-DF2": [3.6, 5.2, 6.3], "r²SCAN+rVV10": [2.7, 4.4, 5.6], "optB88-vdW": [3.2, 4.9, 6.1], "RPBE": [2.9, 4.6, 5.8], "range": [0.9, 0.8, 0.7], "range_without_RPBE": [0.9, 0.8, 0.7]}}}, "in_rev-vdW-DF2": {"apart": {"cyclo[C(CHCH)CHCHCHCHCH]*": "C to 3 Ru; C to 1 Ru (×5)", "O*": "O to 3 Ru", "cyclo[C(CHC)CHCHCHCHCH]*": "C to 3 Ru; C to 1 Ru (×7)", "OH*": "O to 3 Ru"}, "along_the_path": {"before": {"eV_against_the_top_on_the_structures_mesh": -1.12, "parting_C1–H2_Å": 1.11, "forming_H2–O16_Å": 2.23, "bonded": "C to 3 Ru; C to 1 Ru (×6); O to 3 Ru"}, "top": {"eV_against_the_top_on_the_structures_mesh": 0.0, "parting_C1–H2_Å": 1.47, "forming_H2–O16_Å": 1.27, "bonded": "C to 3 Ru; H to 1 Ru; C to 1 Ru (×6); O to 3 Ru"}, "after": {"eV_against_the_top_on_the_structures_mesh": -0.67, "parting_C1–H2_Å": 2.9, "forming_H2–O16_Å": 0.98, "bonded": "C to 3 Ru; C to 1 Ru (×6); O to 3 Ru"}}, "at_the_top": {"bonds_to_the_slab_Å": {"C1–Ru(s)": [2.03, 2.16, 2.16], "H2–Ru(s)": [1.98], "C3–Ru(s)": [2.15], "C5–Ru(s)": [2.52], "C6–Ru(s)": [2.21], "C8–Ru(s)": [2.34], "C10–Ru(s)": [2.21], "C14–Ru(s)": [2.15], "O16–Ru(s)": [2.06, 2.15, 2.22]}, "own_bonds_Å": {"C1–C3": 1.45, "C3–C5": 1.46, "C5–C6": 1.46, "C6–C8": 1.42, "C8–C10": 1.46, "C10–C12": 1.43, "C5–C14": 1.45, "C12–C14": 1.44}, "bader_charge_e": -1.43, "bader_charges_e": {"C1": -0.58, "C3": -0.1, "C5": -0.05, "C6": -0.11, "C8": -0.1, "C10": -0.1, "C12": -0.1, "C14": -0.11, "O16": -0.95}, "work_function_eV": {"clean": 5.3, "with_it": 4.3}, "d_band_centre_of_the_bonded_atoms_when_clean_eV": -1.46, "largest_move_of_a_slab_atom_Å": 0.12, "wavenumbers_cm-1": "1607i 92 116 181 255 257 287 317 349 371 436 455 473 476 493 507 562 611 638 736 759 771 780 817 837 860 874 915 964 977 1105 1107 1128 1143 1232 1282 1327 1347 1360 1378 1399 1436 3009 3022 3047 3059 3065 3070", "structure_Å": "C1 0.00 0.00 1.42; H2 -0.68 1.24 1.81; C3 1.09 -0.61 2.14; H4 1.78 -0.01 2.75; C5 1.28 -2.06 2.13; C6 2.62 -2.62 2.25; H7 3.41 -1.95 2.60; C8 2.83 -4.02 2.22; H9 3.79 -4.41 2.55; C10 1.70 -4.95 2.19; H11 1.85 -5.95 2.60; C12 0.39 -4.40 2.16; H13 -0.46 -5.04 2.44; C14 0.15 -2.98 2.16; H15 -0.81 -2.60 2.53; O16 -1.33 2.28 1.50; Ru(s) -1.30 -0.76 0.06; Ru(s) 1.50 -0.69 0.03; Ru(s) 0.16 1.67 0.07; Ru(s) 2.91 -3.05 0.10; Ru(s) 1.46 -5.39 0.03; Ru(s) 0.09 -3.08 0.01; Ru(s) -2.63 1.62 0.04; Ru(s) -1.19 3.94 0.03"}}, "run_times": ["a search for a fragment's poses with the learned potential PET-MAD (79 atoms): 548 s on 16 vCPUs (AMD EPYC).", "a search for a step's saddles with the learned potential PET-MAD (80 atoms): 1,022 s on 16 vCPUs (AMD EPYC).", "rev-vdW-DF2 search for a saddle and its ends in our DFT code, with the learned potential PET-MAD choosing the steps (80 atoms): 424 s on 16 vCPUs (AMD EPYC).", "rev-vdW-DF2 relaxation of a slab in our DFT code (64 atoms): 29 s on 16 vCPUs (AMD EPYC).", "rev-vdW-DF2 single point on a slab in our DFT code, with a search for lower electronic states, 3 runs (64 to 80 atoms): 16 to 310 s each on 16 vCPUs (AMD EPYC).", "r²SCAN+rVV10 single point on a slab in our DFT code, with a search for lower electronic states, 2 runs (64 to 80 atoms): 115 to 130 s each on 16 vCPUs (AMD EPYC).", "optB88-vdW single point on a slab in our DFT code, with a search for lower electronic states, 2 runs (64 to 80 atoms): 32 to 49 s each on 16 vCPUs (AMD EPYC).", "RPBE single point on a slab in our DFT code, with a search for lower electronic states, 2 runs (64 to 80 atoms): 24 to 36 s each on 16 vCPUs (AMD EPYC).", "searches for saddles and their ends with a learned potential, and not DFT (80 atoms): 11 s on one shared H100.", "rev-vdW-DF2 force constants of an adsorbate by finite differences in our DFT code, 3 runs (80 atoms): 336 to 562 s each on 16 vCPUs (AMD EPYC)."]}